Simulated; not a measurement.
{"formula": "MgZr2In3", "space_group": "Cmmm", "property": "electric field gradients and quadrupole couplings", "method": {"name": "r²SCAN", "program": "dft", "known_error": "In our tests on 74 crystals, 83 quadrupole couplings of various elements lay typically 10% from the measured ones, and within 25% four times in five, though small ones can be far off."}, "notes": ["The gradients are for atoms at rest. Vzz is the tensor's principal value of largest size. A coupling is the size of eQVzz/h, for the isotope's tabulated quadrupole moment Q (Stone, IAEA, INDC(NDS)-0833, 2021). A site's number counts its element's sites in the structure's order.", "Spin–orbit coupling is left out, which can move the gradients at and beside In. In our tests it moved some heavy elements' by next to nothing, and Bi's in Bi₂Se₃ by over half."], "caution": "Some of these results are doubtful; see the notes after them.", "values": {"sites": {"Mg": {"Vzz_1e21_V_per_m2": 1.39, "asymmetry": 0.54, "isotope": "25Mg", "quadrupole_coupling_size_MHz": 6.69, "highest_NQR_line_MHz": 1.91}, "Zr": {"Vzz_1e21_V_per_m2": 3.8, "asymmetry": 0.23, "isotope": "91Zr", "quadrupole_coupling_size_MHz": 16.2, "highest_NQR_line_MHz": 4.8}, "In1": {"Vzz_1e21_V_per_m2": -15.5, "asymmetry": 0.95, "Vzz_axis": "along a", "isotope": "115In", "quadrupole_coupling_size_MHz": 289, "highest_NQR_line_MHz": 44.4}, "In2": {"Vzz_1e21_V_per_m2": 12.4, "asymmetry": 0.64, "Vzz_axis": "along b", "isotope": "115In", "quadrupole_coupling_size_MHz": 231, "highest_NQR_line_MHz": 37.3}}}, "structure": {"cell": {"a": 4.235, "b": 13.769, "c": 4.479}, "sites": [["Mg", "2a", 0, 0, 0], ["Zr", "4j", 0, 0.161, 0.5], ["In", "2c", 0.5, 0, 0.5], ["In", "4i", 0, 0.3293, 0]], "relaxed_in": "r²SCAN", "starting_structure": "a calculated one from the Alexandria database"}, "ground_state": {"method": "r²SCAN", "program": "dft", "energy_above_hull_meV_per_atom": 0, "magnetic_order": "none"}, "notes_on_the_results": {"notes": ["By Löwdin's projections, In1's p orbital along the axis of Vzz holds 1.06 electrons, and the two across it 0.74 each on average; In2's p orbital along the axis of Vzz holds 0.73 electrons, and the two across it 0.88 each on average. These counts move charge from anions to cations, so they compare only between sites with like neighbours, and to about 0.03 electron. In our tests such counts followed large changes of a gradient, but not always those of about 10%.", "At Mg and Zr, a coarser mesh of k-points may change the gradient by up to a quarter, or by 0.04 × 10²¹ V/m² where it is small.", "Where the asymmetry is near 1, Vzz's sign and axis say little."]}, "run_times": {"this_property": ["r²SCAN single point with electric field gradients, 2 runs (6 atoms): 10 s (1,536 k-points) and 14 s (2,880 k-points) on 16 vCPUs (AMD EPYC).", "r²SCAN single point (6 atoms, 672 k-points): 23 s on 4 vCPUs (AMD EPYC).", "Together these used 7.9 vCPU-minutes."]}}